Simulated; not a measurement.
{"material": "amorphous SiO₂/largely crystalline HfO₂ with an oxide layer of 75% Ga and 25% Ba", "family": "dipole layers between amorphous silica and largely crystalline hafnia", "design": {"dopant": "Ga", "codopant": "Ba", "share": 25}, "added_cations_1e14_per_cm2": {"Ba": 1.81, "Ga": 5.44}, "method": "Learned potentials made this structure. NEP89 quenched the two films, and PET-MAD relaxed them, and then, with every mass set to 25 u, melted the middle of the stack at 5000 K, held it at 3200 K for 4.5 ps, cooled it to 1400 K in 9 ps and then to 100 K, and relaxed it. r²SCAN at 500 eV (PAW, Γ point, dipole correction) then relaxed it for up to 12 steps, towards 0.12 eV/Å. Atoms tagged 0 stayed where the potentials put them, and those tagged 2 moved as one body. The undoped stacks' and crystalline oxides' values were calculated beforehand in the DFT code, with the same PAW files. A threshold shift is the vacuum step of a blank, which is the same stack with a layer of HfO₂, less this stack's.", "check_against_measurements": "This method missed its check: for six elements, differences between mean shifts were 0.32 V off, where 0.25 was allowed and predicting no change gives 0.44. That supports a large change's direction, and not its size. The other quantities are unchecked. No measured shift was compared for Ba. No measured shift was compared for Ga.", "limits": "There is no silicon channel, gate metal or fixed charge, and the layer was put at the interface by hand. The potentials have no explicit long-range electrostatics. PET-MAD's energies favour large dipoles more than r²SCAN's do, so it probably exaggerates differences between layers. The slab's free faces can set its gap. The melt's height is fixed by an assumed volume for each oxide, which the added thickness mostly repeats.", "note": "This is one small glass. Its step scatters from glass to glass by 0.6 to 1.2 V, depending on the layer, so only the mean of many is a prediction. A state's shares are as the DFT code divides it among the atoms, and another division would give other shares.", "zero_of_the_shifts": "The blank only adds HfO₂ to HfO₂, which should shift nothing, yet its vacuum step lies 0.26 ± 0.05 V from that of the stack with no layer, for an unknown cause. So the zero of these shifts is unsure by about that much, and those from the blank were mostly more negative than the measured ones.", "threshold_shift_of_all_cells_V": {"mean": -0.39, "standard_error": 0.079, "cells": 128, "mean_from_the_stack_with_no_layer": -0.126}, "r2SCAN": {"vacuum_step_hafnia_less_silica_eV": -0.603, "slab_gap_eV": 3.918, "highest_filled_state_shares": {"O": 0.94, "Si": 0.04, "Hf": 0.0, "Ga": 0.0, "Ba": 0.02}, "lowest_empty_state_shares": {"O": 0.58, "Si": 0.03, "Hf": 0.22, "Ga": 0.16, "Ba": 0.02}, "threshold_shift_V": -1.074, "largest_force_left_eV_per_angstrom": 0.09, "dopants": {"Ba": {"effective_coordination_number": 4.4, "oxygen_bond_angstrom": 2.659, "share_of_its_oxygens_on_Si": 0.6, "share_of_its_oxygens_on_Hf": 0.4}, "Ga": {"effective_coordination_number": 3.96, "oxygen_bond_angstrom": 1.85, "share_of_its_oxygens_on_Si": 0.21, "share_of_its_oxygens_on_Hf": 0.74}}, "Si_O_Si_bridges": 43, "oxygens_on_one_Si": 10, "O_O_bonds": 0}, "structure_from_the_learned_potentials": {"cell_angstrom": [10.5, 10.5, 29.0], "elements": "O O O O Si O O Si Si Si O O Si O O O O Si Si O O O O O Si Si O Si O O O O O Si Si Si O Si Si Si Si O O O O O O Si O O O O O O O O O O Si Si Si O O Si O O Si O O O Si O O O Hf O O Hf O O O Hf O O Hf O Hf Hf O O O O Hf Hf Hf O O O Hf Hf O O O O O O O Hf Hf Hf Hf O O Hf Hf O O O O Hf O O Hf Hf O Hf O Hf O O O Hf O O O O O O Hf O O O O O O Ga O Ga O O O O O Ga O Ba Ba Ga O O Ga Ga O", "tags": "0100101111100111011011101001101010000000011100100110101000010000011011102121121212222122211211122112222222111111122211111211211212121212222212111111111111111111111", "positions_angstrom": [[6.782, 2.084, 7.589], [9.407, 7.781, 10.971], [2.41, 1.189, 8.386], [6.141, 0.869, 5.349], [10.436, 6.88, 11.859], [6.708, 7.78, 6.618], [5.392, 7.133, 12.441], [10.414, 2.155, 10.975], [9.858, 4.97, 9.797], [6.349, 8.389, 12.052], [4.272, 2.852, 15.136], [4.824, 8.987, 5.47], [7.979, 6.825, 7.036], [4.433, 1.438, 12.854], [4.826, 5.529, 10.406], [0.387, 5.675, 10.854], [10.348, 5.186, 8.271], [2.847, 1.986, 9.74], [8.251, 7.285, 9.949], [9.706, 1.882, 7.992], [1.482, 2.216, 10.634], [7.413, 8.588, 13.231], [8.365, 5.631, 10.061], [5.014, 4.557, 7.786], [4.164, 0.192, 11.828], [10.426, 5.354, 6.656], [1.465, 5.712, 6.204], [4.408, 3.023, 16.788], [1.876, 9.189, 9.65], [2.702, 5.34, 8.481], [9.66, 3.447, 10.297], [10.083, 3.88, 6.099], [9.892, 2.058, 12.479], [9.359, 0.531, 8.826], [7.016, 2.098, 5.976], [4.957, 0.007, 6.077], [5.346, 5.989, 5.528], [6.513, 0.741, 8.446], [1.21, 9.049, 8.109], [5.143, 7.518, 6.137], [9.977, 2.309, 6.445], [6.925, 7.968, 10.554], [2.857, 9.762, 12.141], [4.59, 4.522, 17.454], [9.336, 6.486, 6.16], [7.905, 10.429, 8.464], [3.776, 0.897, 10.455], [2.366, 6.455, 7.354], [0.948, 1.643, 6.11], [5.461, 9.733, 11.824], [6.307, 1.256, 9.938], [7.331, 5.355, 7.225], [1.108, 7.978, 12.115], [8.602, 1.874, 5.636], [3.677, 3.367, 9.626], [1.222, 7.476, 7.9], [6.362, 3.542, 5.576], [3.753, 7.246, 7.0], [2.174, 0.802, 6.79], [4.183, 6.38, 11.686], [5.979, 4.816, 6.506], [10.334, 9.829, 8.385], [5.356, 10.391, 7.675], [4.13, 4.898, 9.102], [1.809, 9.721, 6.762], [3.302, 7.453, 10.86], [4.948, 1.544, 14.4], [3.577, 0.885, 5.97], [9.621, 0.875, 10.365], [3.37, 5.543, 12.788], [2.247, 8.639, 11.124], [8.545, 7.534, 8.355], [7.709, 5.656, 21.824], [9.494, 1.772, 20.04], [2.457, 6.775, 22.121], [2.564, 6.924, 19.878], [7.899, 6.416, 15.372], [9.459, 1.523, 22.122], [1.185, 7.204, 17.685], [7.707, 8.182, 21.632], [5.979, 9.491, 19.909], [4.207, 4.191, 23.221], [4.199, 2.934, 21.638], [5.957, 8.147, 23.584], [2.457, 1.526, 22.122], [7.801, 9.6, 18.221], [5.959, 6.773, 22.116], [4.206, 9.44, 23.219], [2.46, 5.341, 23.651], [4.75, 0.096, 15.058], [3.007, 2.342, 17.247], [0.704, 8.181, 21.635], [6.094, 6.064, 16.7], [2.065, 0.491, 18.09], [6.218, 0.401, 18.479], [5.96, 5.339, 23.644], [0.705, 2.932, 21.64], [9.352, 4.25, 19.135], [4.168, 9.039, 16.105], [5.958, 1.524, 22.121], [9.458, 2.896, 23.592], [2.455, 8.148, 23.59], [5.957, 0.088, 23.647], [2.458, 0.09, 23.648], [4.207, 0.409, 21.829], [7.707, 2.931, 21.637], [9.495, 7.405, 19.937], [2.732, 5.981, 17.956], [7.564, 8.025, 19.516], [0.698, 2.976, 19.551], [4.278, 8.438, 19.549], [10.151, 4.935, 16.305], [5.348, 5.485, 15.045], [0.707, 9.437, 23.219], [7.708, 9.436, 23.218], [9.458, 0.086, 23.649], [2.479, 5.204, 15.968], [2.436, 9.47, 19.477], [6.217, 1.778, 19.897], [1.344, 3.548, 16.463], [7.996, 1.555, 17.831], [7.708, 0.407, 21.83], [7.544, 2.534, 15.984], [7.96, 2.81, 19.492], [9.457, 8.145, 23.587], [0.803, 8.224, 19.368], [1.631, 4.42, 18.516], [7.709, 4.19, 23.217], [2.329, 9.891, 16.43], [9.457, 5.339, 23.646], [4.425, 10.071, 17.987], [0.708, 4.188, 23.224], [2.147, 1.656, 19.89], [5.956, 2.899, 23.589], [4.323, 7.305, 17.731], [0.708, 0.405, 21.829], [0.71, 5.654, 21.831], [2.456, 2.898, 23.594], [9.46, 6.773, 22.117], [4.199, 8.184, 21.635], [0.182, 9.908, 18.219], [4.207, 5.658, 21.83], [8.592, 3.616, 14.422], [7.408, 4.249, 17.09], [9.165, 1.335, 15.657], [9.95, 2.265, 14.246], [5.696, 2.048, 17.076], [8.93, 5.295, 17.668], [10.0, 6.322, 13.328], [6.533, 1.907, 14.35], [3.331, 7.657, 14.965], [1.07, 2.808, 14.728], [9.023, 9.151, 15.75], [3.651, 5.872, 14.572], [5.865, 6.991, 19.992], [0.821, 8.221, 15.107], [6.998, 2.703, 11.603], [9.181, 10.385, 17.137], [6.076, 8.134, 16.082], [7.746, 6.641, 18.032], [9.161, 5.334, 14.667], [7.606, 8.253, 15.027], [0.583, 2.051, 17.728]]}, "structure_after_r2SCAN": {"cell_angstrom": [10.5, 10.5, 29.0], "elements": "O O O O Si O O Si Si Si O O Si O O O O Si Si O O O O O Si Si O Si O O O O O Si Si Si O Si Si Si Si O O O O O O Si O O O O O O O O O O Si Si Si O O Si O O Si O O O Si O O O Hf O O Hf O O O Hf O O Hf O Hf Hf O O O O Hf Hf Hf O O O Hf Hf O O O O O O O Hf Hf Hf Hf O O Hf Hf O O O O Hf O O Hf Hf O Hf O Hf O O O Hf O O O O O O Hf O O O O O O Ga O Ga O O O O O Ga O Ba Ba Ga O O Ga Ga O", "tags": "0100101111100111011011101001101010000000011100100110101000010000011011102121121212222122211211122112222222111111122211111211211212121212222212111111111111111111111", "positions_angstrom": [[6.782, 2.084, 7.589], [9.612, 7.89, 10.835], [2.41, 1.189, 8.386], [6.141, 0.869, 5.349], [10.647, 7.008, 11.728], [6.708, 7.78, 6.618], [5.641, 7.22, 12.336], [10.467, 2.159, 10.947], [9.929, 5.013, 9.815], [6.525, 8.547, 11.992], [4.459, 3.216, 14.882], [4.824, 8.987, 5.47], [7.979, 6.825, 7.036], [4.607, 1.682, 12.661], [4.909, 5.599, 10.317], [0.522, 5.727, 10.789], [10.348, 5.186, 8.271], [2.883, 1.996, 9.714], [8.366, 7.362, 9.949], [9.706, 1.882, 7.992], [1.535, 2.201, 10.62], [7.647, 8.797, 13.089], [8.459, 5.706, 10.145], [5.014, 4.557, 7.786], [4.326, 0.347, 11.753], [10.426, 5.354, 6.656], [1.465, 5.712, 6.204], [4.623, 3.422, 16.533], [1.967, 9.261, 9.575], [2.702, 5.34, 8.481], [9.734, 3.49, 10.309], [10.083, 3.88, 6.099], [9.993, 2.034, 12.452], [9.359, 0.531, 8.826], [7.016, 2.098, 5.976], [4.957, 0.007, 6.077], [5.346, 5.989, 5.528], [6.513, 0.741, 8.446], [1.21, 9.049, 8.109], [5.143, 7.518, 6.137], [9.977, 2.309, 6.445], [7.085, 8.14, 10.498], [2.995, 9.93, 12.089], [4.814, 4.896, 17.248], [9.336, 6.486, 6.16], [7.905, 10.429, 8.464], [3.869, 0.913, 10.337], [2.366, 6.455, 7.354], [0.948, 1.643, 6.11], [5.58, 9.85, 11.829], [6.34, 1.285, 9.93], [7.331, 5.355, 7.225], [1.358, 8.049, 11.966], [8.602, 1.874, 5.636], [3.689, 3.394, 9.645], [1.222, 7.476, 7.9], [6.362, 3.542, 5.576], [3.753, 7.246, 7.0], [2.174, 0.802, 6.79], [4.386, 6.556, 11.567], [5.979, 4.816, 6.506], [10.334, 9.829, 8.385], [5.356, 10.391, 7.675], [4.13, 4.898, 9.102], [1.809, 9.721, 6.762], [3.615, 7.705, 10.731], [5.169, 1.899, 14.19], [3.577, 0.885, 5.97], [9.633, 0.902, 10.35], [3.528, 5.774, 12.665], [2.467, 8.795, 11.032], [8.545, 7.534, 8.355], [7.984, 6.125, 21.529], [9.717, 2.227, 19.75], [2.732, 7.244, 21.826], [2.838, 7.348, 19.612], [8.128, 6.713, 15.226], [9.734, 1.992, 21.827], [1.441, 7.575, 17.432], [7.982, 8.651, 21.337], [6.254, 9.93, 19.639], [4.482, 4.66, 22.926], [4.474, 3.403, 21.342], [6.232, 8.616, 23.288], [2.732, 1.995, 21.827], [8.058, 10.036, 17.922], [6.234, 7.242, 21.82], [4.481, 9.909, 22.923], [2.735, 5.81, 23.355], [5.054, 0.458, 14.87], [3.243, 2.72, 16.99], [0.979, 8.65, 21.339], [6.333, 6.449, 16.54], [2.336, 0.888, 17.81], [6.472, 0.849, 18.237], [6.235, 5.808, 23.349], [0.98, 3.401, 21.344], [9.654, 4.709, 18.941], [4.432, 9.393, 15.878], [6.233, 1.993, 21.825], [9.733, 3.365, 23.297], [2.73, 8.617, 23.295], [6.232, 0.557, 23.352], [2.733, 0.559, 23.353], [4.482, 0.878, 21.533], [7.982, 3.4, 21.341], [9.763, 7.855, 19.646], [2.983, 6.358, 17.753], [7.836, 8.48, 19.238], [0.93, 3.356, 19.275], [4.548, 8.882, 19.27], [10.401, 5.285, 16.115], [5.632, 5.798, 14.883], [0.982, 9.906, 22.924], [7.983, 9.905, 22.922], [9.733, 0.555, 23.354], [2.726, 5.594, 15.751], [2.699, 9.882, 19.195], [6.463, 2.234, 19.637], [1.586, 3.94, 16.215], [8.198, 2.004, 17.624], [7.983, 0.876, 21.535], [7.746, 2.923, 15.792], [8.182, 3.305, 19.209], [9.732, 8.614, 23.292], [1.071, 8.642, 19.089], [1.884, 4.798, 18.262], [7.984, 4.659, 22.922], [2.594, 10.239, 16.162], [9.731, 5.808, 23.351], [4.684, 10.478, 17.735], [0.983, 4.657, 22.928], [2.412, 2.066, 19.595], [6.231, 3.368, 23.293], [4.562, 7.698, 17.464], [0.983, 0.874, 21.534], [0.984, 6.123, 21.535], [2.731, 3.367, 23.299], [9.734, 7.242, 21.822], [4.474, 8.653, 21.339], [0.45, 10.3, 17.949], [4.481, 6.127, 21.534], [8.839, 3.916, 14.261], [7.676, 4.603, 16.99], [9.313, 1.619, 15.49], [10.168, 2.534, 14.13], [5.911, 2.453, 16.807], [9.211, 5.725, 17.478], [10.216, 6.564, 13.212], [6.734, 2.322, 14.106], [3.666, 8.012, 14.692], [1.283, 3.145, 14.505], [9.359, 9.417, 15.519], [3.936, 6.201, 14.402], [6.136, 7.433, 19.681], [1.131, 8.486, 14.859], [7.093, 2.941, 11.444], [9.459, 10.717, 16.85], [6.355, 8.497, 15.895], [8.017, 7.058, 17.798], [9.378, 5.628, 14.529], [7.901, 8.552, 14.878], [0.818, 2.441, 17.44]]}, "run_times": ["melt and quench of 2 cells with the learned potential PET-MAD, 64 runs (163 atoms): 2,168 to 7,586 s each on 4 vCPUs (AMD EPYC, Intel Xeon).", "r²SCAN relaxation, 128 runs (163 atoms): 116 to 710 s each on 16 vCPUs (AMD EPYC, Intel Xeon).", "HSE06 single point, 4 runs (163 atoms): 454 to 679 s each on 16 vCPUs (AMD EPYC)."]}